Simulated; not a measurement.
{"property": "binding energies and charge levels of a defect pair", "host": "silicon", "formula": "Si", "space_group": "Fd-3m", "defect": "Sb on a site of Si next to an interstitial Si", "symbol": "Sb_Si–Si_i", "method": "The defects' values and the gaps are calculated by DFT, and not measured. The main ones are the hybrid HSE06's, with r²SCAN's beside them where those were obtained. The program is the DFT code, a plane-wave PAW code, at 420 eV, with one mean-value k-point in each supercell. In every functional the cell is held at r²SCAN's lattice, and the host's sites and the distances between them are r²SCAN's. At each charge r²SCAN relaxed many starts in the small cell (sites, bonds made or broken, spins and random moves), and the best of those in the main cell. HSE06 then relaxed the best few at the charges that might be stable, with further starts where a carrier might settle on one atom. In the main cell the lowest states' energies add r²SCAN's change from that k-point to a 2×2×2 mesh. Charged cells have Kumagai and Oba's correction (Phys. Rev. B 89, 195205), by our own code, with the static permittivity. Band edges are the perfect crystal's in the same functional, a hybrid's from a coarse mesh plus r²SCAN's change to a fine one, and they aren't shifted to the measured gap. As a check of the size, r²SCAN's lowest structures were relaxed again in the large cell. There is no spin–orbit coupling, dispersion term or vibrational energy. Each run's spin is collinear and fixed. Open shells with no net spin were tried only on dangling bonds in a covalent crystal, or where some moments had turned over by themselves. Holes on separate anions were mostly tried only with parallel spins, so their net spin is undecided.", "known_error": "Against 60 measured levels of pairs, most of them in Si and none a deep one in an oxide, this method's HSE06 missed by 0.09 eV on average and by at most 0.42, so close levels or spins may be in the wrong order, and 14 of the 60 came out metastable or at or beyond a band's edge. Against 18 measured binding energies HSE06 missed by 0.21 eV on average and by at most 0.74, nearly always binding too strongly. Other functionals' values weren't checked against measurements. Levels in wide-gap oxides and nitrides are probably less sure, since they move with the share of exact exchange. The large cell moved about 95% of r²SCAN's levels and bindings by 0.09 eV or less, though it tends to move a layered host's further. Searching 61 defects again, with three times the random moves, found a lower state in HSE06 for 5 of them, by 0.2 to 0.5 eV, and at 7 of 183 stable charges.", "definitions": "The two parts are nearest neighbours of their kinds of site, and an interstitial lies beside its partner or on an atom beside it. A binding energy is the separate parts' energy less the pair's, so it's positive where they attract. At a fixed charge the parts share it in the cheapest way that their counted states allow, which may leave a hole (h⁺) or an electron (e⁻) to the crystal. At a given Fermi level each has its own stable charge, and electrons come and go at that level. A neutral defect is the lowest of its neutral state and its charged ones with their carriers given to the crystal, at the band's edge or self-trapped. Each charge has the lowest sites, shape and spin that were found for it, so a level may join states on unlike sites. Levels are thermodynamic. Stable charges, structures and unlabelled values are HSE06's. A level at or just beyond an edge is of a localised state, and may lie inside the real gap, above all where HSE06's is too narrow. Another functional's values are for the same charges, from its own valence band, and may lie outside its own gap. They're left out where no such state was obtained in it, or its lowest isn't counted. A state isn't counted if a carrier has over 30% of its weight spread on the far half of the atoms, so shallow, hydrogen-like levels are missing, and such a donor or acceptor shows as charged across the gap. Nor is one in which the host breaks down at an extreme charge, by joining its anions with more holes than the parts bring or by further atoms leaving their sites, though most that have a milder charge's shape do count, as do most pairs with v_O at +2. Such states weren't searched in full. A state's energy is its cell's less the perfect cell's, with its electrons exchanged at the valence band's top and no reservoir for its atoms. Its nearest atoms are in Å from its middle. An atom's moment is the spin in its share of the cell, which can be a neighbour's dangling bond's. A small v is a vacancy.", "notes_with_values_in_HSE06_unless_they_name_another_method": ["Some of these results are doubtful; see the notes after them."], "band_gap_eV": {"HSE06": 1.14, "r2SCAN": 0.77}, "binding_energies": {"at_fixed_charge": [{"reaction": "Sb_Si(+1) + Si_i(+2) → Sb_Si–Si_i(+3)", "binding_eV": {"HSE06": -0.71, "r2SCAN": -0.71, "r2SCAN_in_the_large_cell": -0.69}}, {"reaction": "Sb_Si(+1) + Si_i(+1) → Sb_Si–Si_i(+2)", "binding_eV": {"HSE06": -0.29, "r2SCAN": -0.26, "r2SCAN_in_the_large_cell": -0.26}}, {"reaction": "Sb_Si(+1) + Si_i(0) → Sb_Si–Si_i(+1)", "binding_eV": {"HSE06": -0.02, "r2SCAN": -0.09, "r2SCAN_in_the_large_cell": -0.08}}, {"reaction": "Sb_Si(+1) + Si_i(-1) → Sb_Si–Si_i(0)", "binding_eV": {"HSE06": 0.27, "r2SCAN": 0.22, "r2SCAN_in_the_large_cell": 0.21}}, {"reaction": "Sb_Si(+1) + Si_i(-1) + e⁻ → Sb_Si–Si_i(-1)", "binding_eV": {"HSE06": 0.59}}], "by_fermi_level_in_HSE06": [{"fermi_level": "the valence band's top", "reaction": "Sb_Si(+1) + Si_i(+2) → Sb_Si–Si_i(+3)", "binding_eV": {"HSE06": -0.71}}, {"fermi_level": "mid-gap", "reaction": "Sb_Si(+1) + Si_i(+2) + 2 e⁻ → Sb_Si–Si_i(+1)", "binding_eV": {"HSE06": -0.19}}, {"fermi_level": "the conduction band's bottom", "reaction": "Sb_Si(+1) + Si_i(-1) + e⁻ → Sb_Si–Si_i(-1)", "binding_eV": {"HSE06": 0.59}}], "between_neutral_defects_in_HSE06": {"binding_eV": {"HSE06": 0.31}, "with_their_carriers_in_the_crystal": ["Sb_Si(+1)"]}}, "stable_charges_in_HSE06": [3, 2, 1, 0, -1], "charge_transition_levels": [{"transition": "(+3/+2)", "above_valence_band_eV": {"HSE06": 0.27, "r2SCAN": -0.02, "r2SCAN_in_the_large_cell": -0.02}, "below_conduction_band_in_HSE06_eV": 0.87}, {"transition": "(+2/+1)", "above_valence_band_eV": {"HSE06": 0.35, "r2SCAN": 0.28, "r2SCAN_in_the_large_cell": 0.27}, "below_conduction_band_in_HSE06_eV": 0.79}, {"transition": "(+1/0)", "above_valence_band_eV": {"HSE06": 0.81, "r2SCAN": 0.53, "r2SCAN_in_the_large_cell": 0.51}, "below_conduction_band_in_HSE06_eV": 0.34}, {"transition": "(0/-1)", "above_valence_band_eV": {"HSE06": 0.82, "r2SCAN": 0.64, "r2SCAN_in_the_large_cell": 0.61}, "below_conduction_band_in_HSE06_eV": 0.32}], "parts_alone": {"Sb_Si": {"stable_charges_in_HSE06": [1], "charge_transition_levels": []}, "Si_i": {"stable_charges_in_HSE06": [2, 0, -1], "charge_transition_levels": [{"transition": "(+2/0)", "above_valence_band_eV": {"HSE06": 0.66, "r2SCAN": 0.44, "r2SCAN_in_the_large_cell": 0.44}, "below_conduction_band_in_HSE06_eV": 0.49}, {"transition": "(0/-1)", "above_valence_band_eV": {"HSE06": 1.1, "r2SCAN": 0.83, "r2SCAN_in_the_large_cell": 0.8}, "below_conduction_band_in_HSE06_eV": 0.04}], "levels_of_metastable_charges_between": [{"transition": "(+2/+1)", "above_valence_band_eV": {"HSE06": 0.69, "r2SCAN": 0.42, "r2SCAN_in_the_large_cell": 0.42}, "below_conduction_band_in_HSE06_eV": 0.45}, {"transition": "(+1/0)", "above_valence_band_eV": {"HSE06": 0.62, "r2SCAN": 0.46, "r2SCAN_in_the_large_cell": 0.45}, "below_conduction_band_in_HSE06_eV": 0.53}]}}, "states": [{"method": "HSE06, with r²SCAN's change to the finer mesh in its energy", "charge": 3, "stable_for_fermi_levels_eV": [0.0, 0.27], "net_spin_μB": 0, "structure": "One Sb lies on a 4-fold site of Si, with 5 Si at 2.55 to 3.01 Å. One Si lies between the sites, with 9 Si at 2.42 to 2.81 Å and 1 Sb at 3.01 Å. Those two atoms are 3.01 Å apart.", "energy_eV": {"HSE06": -6485.104}, "of_which_Kumagai_Oba_correction_eV": 1.199, "nearest_atoms": ["Sb -1.50 0.00 0.00", "Si 1.50 0.00 0.00", "Si 2.79 -1.45 1.45", "Si 2.79 1.46 -1.46", "Si -2.91 1.51 -1.51", "Si -2.91 -1.51 1.51", "Si 0.04 -1.48 -1.49", "Si 0.04 1.50 1.49", "Si 4.14 0.00 0.00", "Si 1.37 -2.80 0.02", "Si 1.37 -0.01 2.80", "Si 1.37 0.02 -2.80", "Si 1.37 2.80 -0.02"], "next_state_found": {"method": "HSE06, with r²SCAN's change to the finer mesh in its energy", "higher_by_eV": {"HSE06": 0.22}, "net_spin_μB": 0, "structure": "One Sb lies on a 4-fold site of Si, with 5 Si at 2.56 to 2.78 Å. One Si lies between the sites, with 9 Si at 2.42 to 3.04 Å and 1 Sb at 2.78 Å. Those two atoms are 2.78 Å apart."}}, {"method": "HSE06, with r²SCAN's change to the finer mesh in its energy", "charge": 2, "stable_for_fermi_levels_eV": [0.27, 0.35], "net_spin_μB": 1, "structure": "One Sb lies on a 4-fold site of Si, with 5 Si at 2.58 to 2.99 Å. One Si lies between the sites, with 6 Si at 2.40 to 2.50 Å and 1 Sb at 2.99 Å. Those two atoms are 2.99 Å apart. Its largest moments, in μB, are 0.29 on Si.", "energy_eV": {"HSE06": -6484.833}, "of_which_Kumagai_Oba_correction_eV": 0.598, "nearest_atoms": ["Sb -0.86 0.87 0.86", "Si 0.86 -0.87 -0.86", "Si 1.95 -1.94 1.00", "Si -1.00 -1.94 -1.95", "Si 1.95 0.99 -1.95", "Si 0.51 -3.30 -0.51", "Si 3.30 -0.50 -0.50", "Si 0.50 -0.50 -3.30", "Si -2.35 2.36 2.35", "Si 0.60 2.40 -0.61", "Si 0.60 -0.60 2.40", "Si -2.40 -0.60 -0.60"], "next_state_found": {"method": "HSE06, with r²SCAN's change to the finer mesh in its energy", "higher_by_eV": {"HSE06": 0.04}, "net_spin_μB": 1, "structure": "One Si lies between the sites, with 7 Si at 2.39 to 2.90 Å. One Sb lies on a 4-fold site of Si, with 5 Si at 2.55 to 3.20 Å. Those two atoms are 3.20 Å apart. Its largest moments, in μB, are 0.27 on Si."}}, {"method": "HSE06, with r²SCAN's change to the finer mesh in its energy", "charge": 1, "stable_for_fermi_levels_eV": [0.35, 0.81], "net_spin_μB": 0, "structure": "One Si lies between the sites, with 6 Si at 2.43 to 2.99 Å and 1 Sb at 2.55 Å. One Si lies between the sites, with 7 Si at 2.33 to 2.91 Å. One Sb lies on a 4-fold site of Si, with 4 Si at 2.54 to 2.57 Å. A 4-fold site of Si is empty, 1.55 Å from the Si, 1.42 Å from the Si and 2.48 Å from the Sb.", "energy_eV": {"HSE06": -6484.48}, "of_which_Kumagai_Oba_correction_eV": 0.204, "nearest_atoms": ["Si 0.51 -0.90 0.51", "Si -1.20 -0.70 -1.21", "Sb 1.05 1.53 1.06", "Si -1.80 1.48 -1.79", "Si -1.84 -1.40 1.09", "Si 1.09 -1.43 -1.85", "Si -0.49 2.94 2.51", "Si 2.50 2.93 -0.49", "Si 2.53 0.02 2.52", "Si -0.32 -2.70 2.39", "Si 2.42 -2.71 -0.35", "Si -3.11 -2.69 -0.42", "Si -3.15 0.11 -3.16", "Si -0.39 -2.71 -3.14", "Si 1.01 -4.06 0.99"], "next_state_found": {"method": "HSE06, with r²SCAN's change to the finer mesh in its energy", "higher_by_eV": {"HSE06": 0.06}, "net_spin_μB": 0, "structure": "One Si lies between the sites, with 7 Si at 2.33 to 2.84 Å. One Sb lies on a 4-fold site of Si, with 5 Si at 2.53 to 3.01 Å. One Si lies between the sites, with 4 Si at 2.32 to 2.44 Å. A 4-fold site of Si is empty, 1.52 Å from the Si, 3.98 Å from the Sb and 1.22 Å from the Si."}}, {"method": "HSE06, with r²SCAN's change to the finer mesh in its energy", "charge": 0, "stable_for_fermi_levels_eV": [0.81, 0.82], "net_spin_μB": 1, "structure": "One Si lies between the sites, with 3 Si at 2.29 to 2.34 Å and 1 Sb at 2.45 Å. One Sb lies between the sites, with 5 Si at 2.45 to 3.05 Å. One Si lies between the sites, with 4 Si at 2.28 to 2.44 Å. A 4-fold site of Si is empty, 1.18 Å from the Si, 1.47 Å from the Sb and 3.62 Å from the Si. A 4-fold site of Si is empty, 2.58 Å from the Si, 1.77 Å from the Sb and 1.31 Å from the Si. The two empty sites are 2.36 Å apart. Of the host's other atoms, these have drawn apart: Si–Si from 2.36 to 3.43 Å. Its largest moments, in μB, are 0.42 on Sb.", "energy_eV": {"HSE06": -6483.672}, "of_which_Kumagai_Oba_correction_eV": 0, "nearest_atoms": ["Si 0.32 1.64 0.34", "Sb 0.75 -0.74 0.73", "Si -1.41 -0.97 -1.41", "Si -1.31 1.31 -1.30", "Si -0.63 2.32 2.31", "Si 2.30 2.31 -0.63", "Si -1.99 -2.02 0.71", "Si 0.71 -2.03 -1.99", "Si -3.13 -0.95 -3.13", "Si 2.48 -0.86 2.49", "Si -1.98 3.65 0.94", "Si 0.94 3.65 -1.98", "Si 3.63 -2.10 0.87", "Si 2.14 -3.33 -0.55", "Si 0.86 -2.10 3.64", "Si -0.55 -3.33 2.14"], "next_state_found": {"method": "HSE06, with r²SCAN's change to the finer mesh in its energy", "higher_by_eV": {"HSE06": 0.05}, "net_spin_μB": 1, "structure": "One Si lies between the sites, with 6 Si at 2.27 to 2.93 Å. One Si lies between the sites, with 5 Si at 2.28 to 2.88 Å. One Sb lies on a 4-fold site of Si, with 5 Si at 2.56 to 3.08 Å. A 4-fold site of Si is empty, 1.41 Å from the Si, 1.29 Å from the Si and 3.91 Å from the Sb. Its largest moments, in μB, are 0.17 on Si and 0.16 on Si."}}, {"method": "HSE06, with r²SCAN's change to the finer mesh in its energy", "charge": -1, "stable_for_fermi_levels_eV": [0.82, 1.14], "net_spin_μB": 0, "structure": "One Si lies between the sites, with 3 Si at 2.29 to 2.34 Å and 1 Sb at 2.43 Å. One Sb lies between the sites, with 5 Si at 2.43 to 3.05 Å. One Si lies between the sites, with 4 Si at 2.28 to 2.34 Å. One Si lies between the sites, with 4 Si at 2.28 to 2.44 Å. A 4-fold site of Si is empty, 1.18 Å from the Si, 1.46 Å from the Sb and 3.11 Å from the Si. A 4-fold site of Si is empty, 2.58 Å from the Si, 1.73 Å from the Sb and 2.27 Å from the Si. A 4-fold site of Si is empty, 3.25 Å from the Si, 3.93 Å from the Sb and 1.01 Å from the Si.", "energy_eV": {"HSE06": -6482.849}, "of_which_Kumagai_Oba_correction_eV": 0.0, "nearest_atoms": ["Si 0.81 1.34 0.78", "Sb 1.15 -1.03 1.19", "Si -0.84 1.03 -0.85", "Si -0.98 -1.24 -0.98", "Si 2.76 2.04 -0.18", "Si 1.17 -2.27 -1.47", "Si -0.16 2.03 2.75", "Si -1.48 -2.29 1.16", "Si -2.79 1.93 0.04", "Si 0.05 1.94 -2.80", "Si -2.68 -1.24 -2.68", "Si 2.92 -1.15 2.92", "Si 1.40 3.37 -1.53", "Si -1.52 3.37 1.39", "Si 1.32 -2.40 4.08", "Si -0.10 -3.64 2.60", "Si 4.08 -2.39 1.32", "Si 2.60 -3.64 -0.10", "Si -0.02 -3.77 -2.86"], "next_state_found": {"method": "HSE06, with r²SCAN's change to the finer mesh in its energy", "higher_by_eV": {"HSE06": 0.13}, "net_spin_μB": 0, "structure": "One Si lies between the sites, with 4 Si at 2.29 to 2.85 Å and 1 Sb at 2.50 Å. One Sb lies between the sites, with 7 Si at 2.47 to 3.15 Å. A 4-fold site of Si is empty, 1.53 Å from the Si and 1.25 Å from the Sb. Those two atoms are 2.50 Å apart."}}, {"method": "HSE06, with r²SCAN's change to the finer mesh in its energy", "charge": -2, "stable_for_fermi_levels_eV": null, "net_spin_μB": 1, "structure": "One Si lies between the sites, with 5 Si at 2.28 to 2.75 Å. One Sb lies on a 4-fold site of Si, with 5 Si at 2.56 to 3.19 Å. One Si lies between the sites, with 4 Si at 2.31 to 2.75 Å and 1 Sb at 2.74 Å. A 4-fold site of Si is empty, 1.70 Å from the Si, 3.76 Å from the Sb and 1.20 Å from the Si. Of the host's other atoms, these have drawn together: Si–Si from 3.85 to 2.35 Å. Of the host's other atoms, these have drawn apart: Si–Si from 2.36 to 3.36 Å. Its largest moments, in μB, are 0.30 on Si.", "energy_eV": {"HSE06": -6481.051}, "of_which_Kumagai_Oba_correction_eV": 0.17}, {"method": "HSE06", "charge": -3, "stable_for_fermi_levels_eV": null, "net_spin_μB": 0, "structure": "One Si lies between the sites, with 6 Si at 2.38 to 3.02 Å and 1 Sb at 2.47 Å. One Sb lies between the sites, with 5 Si at 2.47 to 3.19 Å. One Si lies between the sites, with 7 Si at 2.29 to 2.93 Å. A 4-fold site of Si is empty, 1.88 Å from the Si, 1.10 Å from the Sb and 3.75 Å from the Si. A 4-fold site of Si is empty, 1.65 Å from the Si, 2.14 Å from the Sb and 1.40 Å from the Si. The two empty sites are 2.36 Å apart.", "energy_eV": {"HSE06": -6479.287}, "of_which_Kumagai_Oba_correction_eV": 0.503}], "search": {"charges_tried": [-3, -2, -1, 0, 1, 2, 3, 4, 5], "r2SCAN_relaxations_in_the_small_cell": 545, "r2SCAN_relaxations_in_the_main_cell": 46, "HSE06_relaxations": 28}, "host_crystal": {"lattice": "relaxed in r²SCAN", "primitive_cell_Å": ["0.0000 2.7221 -2.7221", "-2.7221 -2.7221 0.0000", "0.0000 2.7221 2.7221"], "atoms_Å": ["Si -2.0415 0.6805 -2.0416", "Si -0.6805 2.0416 2.0416"], "static_permittivity_in_r2SCAN_xx_yy_zz": [11.7, 11.7, 11.7], "supercells": {"small": {"atoms": 64, "nearest_image_Å": 10.9}, "main": {"atoms": 216, "nearest_image_Å": 16.3, "matrix": [[-3, -6, -3], [-3, 0, 3], [-3, 0, -3]], "k_point": [0.23, -0.23, -0.25]}, "large": {"atoms": 512, "nearest_image_Å": 21.8}}}, "notes_on_the_results": {"notes_with_values_in_HSE06_unless_they_name_another_method": ["Sb_Si–Si_i(+1) was, in r²SCAN, 0.20 eV lower with its parts further apart, which isn't counted.", "Sb_Si–Si_i(-1) has more of the host's atoms off their sites than at +1, so its further carriers may be held by the rearranged host as much as by the defect."]}, "run_times": ["search of many r²SCAN relaxations, four at a time, in the small cell, 14 runs (64 to 65 atoms): 256 to 1,523 s each on 16 vCPUs (AMD EPYC).", "r²SCAN relaxation, in the main cell, 47 runs: 70 to 516 s each on 8 vCPUs (AMD EPYC).", "HSE06 band edges, in the primitive cell (2 atoms): 7 s on 32 vCPUs (AMD EPYC).", "r²SCAN band edges, in the primitive cell, 2 runs (2 atoms): 6 to 14 s each on 32 vCPUs (AMD EPYC).", "HSE06 relaxation, in the main cell, 29 runs: 7 to 23 s each on one H100.", "r²SCAN single point, in the main cell on 2×2×2 k-points, 33 runs: 87 to 347 s each on 16 vCPUs (AMD EPYC, Intel Xeon).", "r²SCAN single point, in the main cell, 16 runs: 53 to 146 s each on 8 vCPUs (AMD EPYC, Intel Xeon).", "r²SCAN relaxation, in the large cell: 113 s on 32 vCPUs (AMD EPYC).", "r²SCAN relaxation, in the large cell, 5 runs: 9 to 25 s each on one H100."]}